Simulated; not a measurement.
{"formula": "ScPt2Ga", "space_group": "I4/mmm", "property": "electric field gradients and quadrupole couplings", "method": {"name": "r²SCAN", "program": "dft", "known_error": "These runs use's own PAW data, which differ from the ground state's."}, "notes": ["The gradients are for atoms at rest. Vzz is the tensor's principal value of largest size. A coupling is the size of eQVzz/h, for the isotope's tabulated quadrupole moment Q (Stone, IAEA, INDC(NDS)-0833, 2021).", "Spin–orbit coupling is left out, which can move the gradients at and beside Pt. In our tests it moved some heavy elements' by next to nothing, and Bi's in Bi₂Se₃ by over half.", "We haven't compared a gradient at Pt with measurement, so the known error doesn't cover it."], "caution": "Some of these results are doubtful; see the notes after them.", "values": {"sites": {"Sc": {"Vzz_1e21_V_per_m2": -1.38, "asymmetry": 0.0, "isotope": "45Sc", "quadrupole_coupling_size_MHz": 7.32, "highest_NQR_line_MHz": 1.57}, "Pt": {"Vzz_1e21_V_per_m2": -3.71, "asymmetry": 0.0, "Vzz_axis": "along c"}, "Ga": {"Vzz_1e21_V_per_m2": 1.62, "asymmetry": 0.0, "isotope": "69Ga", "quadrupole_coupling_size_MHz": 6.69, "highest_NQR_line_MHz": 3.35}}}, "structure": {"cell": {"a": 4.064, "c": 7.657}, "sites": [["Sc", "2a", 0, 0, 0], ["Pt", "4d", 0, 0.5, 0.25], ["Ga", "2b", 0, 0, 0.5]], "relaxed_in": "r²SCAN", "starting_structure": "a calculated one from the Open Quantum Materials Database"}, "ground_state": {"method": "r²SCAN", "program": "dft", "energy_above_hull_meV_per_atom": 69, "magnetic_order": "none"}, "notes_on_the_results": {"notes": ["By Löwdin's projections in the DFT code, Pt's d orbitals hold 8.97 electrons, and dxy + dx²−y² − (dxz + dyz)/2 − dz² is −0.06, with z along the axis of Vzz. These counts move charge from anions to cations, so they compare only between sites with like neighbours, and to about 0.03 electron. A positive imbalance makes Vzz more positive, but uneven p orbitals, which aren't counted, often outweigh it.", "The gradient at Pt is what is left of large parts that cancel.", "At Sc and Ga, a coarser mesh of k-points may change the gradient by up to a quarter, or by 0.04 × 10²¹ V/m² where it is small.", "The remaining notes are on the crystal's structure and ground state.", "Another structure of this formula, one from OQMD in space group P6_3/mmc, lies 62 meV per atom below the crystal.", "Spin–orbit coupling takes the ground state's density of states at the Fermi level from 0.18 to 0.13 per eV per atom."]}, "run_times": {"this_property": ["r²SCAN single point with electric field gradients (4 atoms, 16,000 k-points): 2.2 min on 4 vCPUs (Intel Xeon).", "r²SCAN single point with electric field gradients on a coarser k-mesh as a check (4 atoms, 6,400 k-points): 36 s on 4 vCPUs (Intel Xeon).", "r²SCAN single point (4 atoms, 3,456 k-points): 34 s on 4 vCPUs (Intel Xeon).", "Together these used 14 vCPU-minutes."]}}